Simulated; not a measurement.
{"formula": "Ca8Au2Bi", "space_group": "C2/m", "property": "relaxed structure and formation energy", "method": {"name": "r²SCAN", "program": "dft", "known_error": "On alloys and other crystals with few anions or none in our tests, it missed measured formation enthalpies by 0.05 eV per atom and volumes by 1.5% on average. Its competing phases and elements may have used any of our builds. Put on one zero, their energies agreed within 0.13 meV per atom in nine of ten, but about one magnetic run in fifty ended in another state."}, "notes": ["A learned potential took the relaxation's first steps, and DFT finished it. No distortion of lower symmetry was looked for, except any that an order of spins or orbitals brings, so the crystal may be unstable against one.", "The values with spin–orbit coupling rest on a further run, with no atom moved. All the others leave it out.", "The hull is built from a list of measured and predicted phases of these elements, in the same method. Most of those were relaxed by a learned potential and then loosely by DFT, which in a few left the potential's cell as it was.", "In our tests the cohesive energies of 22 transition metals missed by 0.4 eV per atom on average, and a compound carries its elements' errors in proportion.", "Without spin–orbit coupling, which lowers free atoms of Tl, Pb, Bi and Po, the cohesive energy is too high.", "The states at the Fermi level are averaged over about 0.1 eV.", "A label such as Ca1 counts that element's sites, in the structure's order.", "The formation energy is relative to fcc Ca, fcc Au and rhombohedral Bi.", "Our list of phases has no other structure of this formula, so none was compared."], "caution": "Some of these results are doubtful; see the notes after them.", "structure": {"cell": {"a": 9.381, "b": 13.939, "c": 5.661, "beta": 103.96}, "sites": [["Ca", "4g", 0, 0.2421, 0], ["Ca", "4i", 0.3826, 0, 0.2009], ["Ca", "8j", 0.1998, 0.1336, 0.5882], ["Au", "4h", 0, 0.3143, 0.5], ["Bi", "2a", 0, 0, 0]], "relaxed_in": "r²SCAN", "before_relaxation": {"source": "a calculated one from the Alexandria database", "space_group": "C2/m", "cell": {"a": 9.383, "b": 13.969, "c": 5.734, "beta": 104.57}, "sites": [["Ca", "4g", 0, 0.2415, 0], ["Ca", "4i", 0.382, 0, 0.1982], ["Ca", "8j", 0.1998, 0.1321, 0.5875], ["Au", "4h", 0, 0.3146, 0.5], ["Bi", "2a", 0, 0, 0]]}}, "values": {"formation_energy_eV_per_atom": -0.531, "energy_above_hull_meV_per_atom": 88, "cohesive_energy_eV_per_atom": 2.88, "band_gap_eV": 0.0, "states_at_fermi_level_per_eV_per_atom": 0.54, "unenhanced_sommerfeld_coefficient_mJ_per_K2_per_mol_of_atoms": 1.28, "density_g_per_cm3": 4.27, "volume_Å3_per_atom": 32.65, "magnetic_order": "none", "formation_energy_with_spin_orbit_eV_per_atom": -0.535, "band_gap_with_spin_orbit_eV": 0.0, "states_at_fermi_level_with_spin_orbit_per_eV_per_atom": 0.58, "dimensions_of_bonding": 3, "is_polar": false, "nearest_neighbours_Å": {"Ca–Au": 3.0, "Ca–Bi": 3.37}, "neighbours": {"Ca1": "2 Au at 3.00 Å (141° apart), 1 Bi at 3.37 Å and 8 Ca at 3.63 to 4.00 Å", "Ca2": "2 Au at 3.14 Å (111° apart), 1 Bi at 3.49 Å and 8 Ca at 3.53 to 4.00 Å", "Ca3": "2 Au at 3.06 and 3.11 Å (109° apart), 8 Ca at 3.59 to 3.95 Å and 2 Bi at 3.81 and 3.88 Å", "Au": "8 Ca at 3.00 to 3.14 Å [square antiprism]", "Bi": "12 Ca at 3.37 to 3.88 Å [cuboctahedron]"}, "lowest_mixture_of_other_formulas": [{"formula": "Ca5Au2", "space_group": "C2/c", "share_of_atoms": 0.636, "formation_energy_eV_per_atom": -0.573, "structure_is_from": "the Materials Project"}, {"formula": "Ca2Bi", "space_group": "I4/mmm", "share_of_atoms": 0.273, "formation_energy_eV_per_atom": -0.932, "structure_is_from": "the Materials Project"}, {"formula": "Ca", "share_of_atoms": 0.091}], "energy_above_that_mixture_meV_per_atom": 88}, "notes_on_the_results": {"notes": ["In a separate calculation of its elastic constants at 0 K, a strain lowered the structure's energy, so it came out mechanically unstable. These values are for it undistorted.", "No lower state came from starting with parallel or opposed spins. The first, coarse run had moments, which died in the relaxation."]}, "run_times": {"relaxation_and_ground_state": ["The learned potential PET-MAD, first guess at the structure, which DFT may not use (11 atoms): 17 s on 4 vCPUs (AMD EPYC).", "r²SCAN single point, 2 runs (11 atoms): 26 s (96 k-points, light settings) and 31 s (24 k-points, spin-polarised) on 4 vCPUs.", "r²SCAN single point, 9 runs (11 atoms): from 13 s to 56 s (both of those: 96 k-points, spin-polarised, light settings) on 16 vCPUs, summing to 4.1 min.", "r²SCAN relaxation (11 atoms, 135 k-points, spin-polarised, 5 steps): 42 s on 16 vCPUs (AMD EPYC).", "r²SCAN single point with band energies (11 atoms, 144 k-points, bands at 219 k-points): 16 s on 16 vCPUs (AMD EPYC).", "r²SCAN single point with density of states (11 atoms, 54 k-points, 432-point k-mesh for the density of states): 11 s on 16 vCPUs (AMD EPYC).", "r²SCAN+SOC single point with density of states (11 atoms, 54 k-points, 432-point k-mesh for the density of states): 2.0 min on 16 vCPUs (Intel Xeon).", "Together these used 2.0 vCPU-hours."]}}